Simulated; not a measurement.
{"formula": "Ba2LuBiO6", "space_group": "R-3", "property": "spin–orbit splittings at the band edges", "method": {"name": "r²SCAN with spin–orbit coupling", "program": "dft", "known_error": "In our tests on 11 semiconductors with no atom heavier than tellurium, r²SCAN's split-off energies were typically 5% under the measured ones (in Carrier and Wei, arXiv:cond-mat/0403409), while its gaps are usually too narrow, and its spin splittings have had only one test against measurement (Sakano et al., arXiv:1205.3005)."}, "notes": ["The bands, and so the gap, were made self-consistent with spin–orbit coupling, with no atom moved.", "The crystal has an inversion, which with time reversal keeps every level twofold, so no band's spins are split.", "r²SCAN puts lutetium's filled 4f level too high, so it may form the valence top here or mix into it, where a real crystal's doesn't.", "Coordinates of k are in the reciprocal axes of the conventional cell.", "The remaining notes are on the crystal's structure and ground state.", "The gap in r²SCAN is typically 20 to 30% too narrow, by our tests."], "values": {"r²SCAN_gap_without_the_coupling_eV": 2.28, "r²SCAN_gap_with_the_coupling_eV": 2.19, "valence_top_at": "zone-boundary point k = (0.5, 0, 0.5)", "conduction_bottom_at": "Γ", "valence_spin_splitting_meV": 0, "valence_spin_splitting_coefficient_α_eV_Å": 0, "conduction_spin_splitting_meV": 0, "conduction_spin_splitting_coefficient_α_eV_Å": 0}, "structure": {"cell": {"a": 6.038, "c": 14.723}, "sites": [["Ba", "6c", 0, 0, 0.2502], ["Lu", "3a", 0, 0, 0], ["Bi", "3b", 0, 0, 0.5], ["O", "18f", 0.007, 0.4683, 0.2486]], "relaxed_in": "r²SCAN", "starting_structure": "a calculated one from the Materials Project"}, "ground_state": {"method": "r²SCAN", "program": "dft", "energy_above_hull_meV_per_atom": 0, "magnetic_order": "none"}, "notes_on_the_results": {"notes": ["Without the coupling, neither edge is a threefold level that lies clear of the other bands, so no split-off energy is given."]}, "run_times": {"this_property": ["r²SCAN+SOC single point with band energies (10 atoms, 4×4×4 k-mesh, with a search for the band edges over many further k-points): 9 s on 16 vCPUs (AMD EPYC)."]}}